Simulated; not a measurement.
{"film": "amorphous In–W oxide (In:W = 5:1)", "defect": "one added H", "series": "Added H atoms in amorphous In–W oxide (In:W = 5:1), from site to site", "method": "Plane-wave PAW DFT in our DFT code, at the one k-point (¼, ¼, ¼) and at the film's own fixed lattice. r²SCAN found the structures, with the middle of a smooth cutoff at 330 eV in the searches and then at 540 eV. HSE06, DD-PBE0 and HISS are single points at those structures, at 510 eV. DD-PBE0 has 1/ε∞ = 0.258 of exact exchange, by the film's calculated ε∞, and HISS is a double range-separated hybrid. An even number of electrons was relaxed without spin, and then tested for a lower magnetic state in r²SCAN, but in the hybrids' single points only at saddles with a narrow gap, and where W has about a fifth or more of r²SCAN's highest filled level. \"HSE06, relaxed\" is no single point, but has each structure converged again in HSE06. At each charge DFT relaxed starting structures about the site, and for a full shell that stayed there a learned potential proposed more. The lowest form at the site was taken, which needn't be the lowest in the cell. Where hops were searched, it then settled, step by step, into any lower minimum that it reaches with its electrons kept, either over less than 0.2 eV or, if that minimum is no hop away, by a way no higher than its lowest hop. Values are for the settled form unless they say otherwise. No search was made for single electrons on one or two W ions, which r²SCAN may not hold. H was searched throughout one sphere, of radius 3.5 Å about an O, so its forms lie at different places. At +1 it's a hydroxyl. At −1 it was searched as H⁻ on metal, and separately as a hydroxyl beside two electrons that metals trap within 4.2 Å of the H, and a level takes the lower of those in each method unless it says otherwise. That second search mostly began by drawing two metals together as the O between them made way, or by making room for a lone pair on any Sn, Sb or Ge. It had no learned potential, hops or settling, so how fast its form arises is unknown, and charge 0 wasn't started from it. A formation energy has the Fermi level at the conduction edge, counts O from ½O₂ and H from ½H₂ at rest, and has Kumagai and Oba's correction for a charge's images. A level (q/q′) is the Fermi level at which those charges tie. Levels are counted from the same method's conduction edge in the perfect cell, with its atoms at rest, so a negative one is in the gap and a positive one in the band. That edge is at Γ, from a 2×2×2 mesh. Electrons that spread over more than a quarter of the atoms are the band's, and give no value. Atoms' shares and charges, lengths and harmonic wavenumbers are r²SCAN's. A free energy adds the ideal gas and three modes for each atom that comes or goes, and no other change in the film's vibrations or edges. To see whether the glass itself had relaxed, each full shell's form was undone, with any missing O put back in the best of up to 25 holes. A form one hop away wasn't, and may include such a gain. It's the end of one of the lowest few hops, and others may end lower. A metal counts as bonded to O and to H within 2.65 and 2.45 Å for In and 2.55 and 2.25 Å for W. A bond to O is broken or made if it passes that by 0.15 Å on both sides. Coordinates are in Å from the O, the vacant site, the H or the middle of two H.", "film's_making": "The film is modelled by 6 cubic and periodic cells of 165 atoms, with no surface and no hydrogen of their own. They're fully oxidised (In at +3, W at +6), so no cation dopes them, and they have no carriers. A learned potential cooled each from a melt, at 30 K/ps from 1,900 to 700 K, at no pressure. Its cations began mixed at random, and cells so small can't show whether they would separate. r²SCAN relaxed the cells to zero pressure, though a cube keeps a shear stress, mostly of 1 to 2 GPa, and aged them: it put a vacancy (neutral, and +2) or a proton at each O, or a hydride beside each metal atom, relaxed, undid that and relaxed again, and kept forms that were over 0.04 eV lower with no O–O or metal–metal bond. A wider search can still find lower ones. A sputtered or ALD film isn't made so, and its structure may differ.", "known_errors": "A random sample of defects was repeated, across some tens of amorphous oxides of In or Sn with various other cations. At the same structures, 34 r²SCAN levels differed in VASP by 0.03 eV, and 70 formation energies by 0.05 (root mean squares; 2 and 4% of the gap). From each method's conduction edge, 136 levels lay on average 0.53 eV higher in r²SCAN than in the RPA with G₀W₀'s edge, and 0.38 higher in HSE06 (20 and 14% of G₀W₀'s gap). DD-PBE0's and HISS's differed from the RPA's by 2 and 4% of it (root mean squares), though their gaps are 19 and 23% wider. None of those was a one-electron level, or that of a hydroxyl's own search. At 16 sites in ten oxides with other cations than In, Ga and Zn, about 50% more starts were added to r²SCAN's search for a hydroxyl at −1. Fourteen kept their energy within 0.05 eV. One came out 0.09 eV higher, and one 0.74 lower, which lowers its level by about a third of r²SCAN's gap. The following tests are of the same methods in amorphous In–Ga–Zn oxides. At 34 sites r²SCAN's search was repeated with twice the effort and another seed. Of their 60 forms, 49 kept their energy within 0.05 eV. Seven came out lower, by up to 0.4 eV (about 30% of r²SCAN's gap), and four higher, by up to 0.75. Forms in five compositions were relaxed again in cells eight times as large, in r²SCAN at the lower cutoff and with no new search. Some bare vacancies then gave their electrons to the band, and fell by 0.4 to 1.5 eV (30% of r²SCAN's gap or more), so the small cell can hold forms that a film wouldn't. They were all three neutral ones whose filled level lay within 0.3 eV of the conduction edge, three of 13 from there to 0.7, and seven of nine at +1 within 0.6, but none of 13 deeper forms. With electrons kept at the defect, 39 levels moved by 0.05 eV (root mean square; 4% of that gap), and 81 formation energies by 0.06, but 20 others, in which more than five atoms move over 0.5 Å, by 0.18 (15%). Those tests were made before the hydroxyl was searched at −1. With about twice the starts its energy stayed within 0.05 eV at 17 of 24 sites, fell at six, by up to 0.3 eV (about 25% of r²SCAN's gap), and rose at one, by 0.4. A site then also starts from the whole cell's other minima, which lowered about one in eight, by a median of 0.3 eV and up to 1.2. Others may be missed by as much. In cells eight times as large, 20 forms with two electrons trapped beside one H were relaxed again too. Five of the nine whose filled level lay over r²SCAN's conduction edge or within 0.3 eV of it gave them to the band, but none of 11 deeper ones. With their electrons kept, their levels moved by 0.05 eV (root mean square; 3% of r²SCAN's gap). With the hydroxyl, 13 r²SCAN levels differed in VASP by 0.02 eV (2% of the gap), and 11 lay on average 0.57 eV over the RPA's, HSE06's 0.36 over, DD-PBE0's 0.04 under and HISS's 0.06 over (19, 12, 1 and 2% of G₀W₀'s gap). The correction for images puts its whole charge at the H, which by a model of two point charges lowers its level by about 0.02 eV.", "lab_check": "Nothing that this method gives for defects in this film has been checked against measurements. Against six measured amorphous oxides with Sn or Mg, HSE06's gaps were on average 31% too narrow, and HISS's and DD-PBE0's 12 and 15% off (root mean squares). What follows is of the same method in oxides of In, Ga and Zn alone. We found no measured thermodynamic level or formation energy of this defect in an amorphous film, so those and their trends with composition are unchecked. r²SCAN and HSE06 make H a shallow donor in crystalline ZnO, In₂O₃ and β-Ga₂O₃, as H or muonium is observed to be, while DD-PBE0 and HISS put its (+1/−1) level 0.3 eV under β-Ga₂O₃'s conduction edge. In dense amorphous InGaZnO₄ each method makes the lowest H⁺ stabler than the lowest H⁻ up to the conduction edge, in all eight cells, and in HSE06 no neutral atom was stable at any of 58 sites, as measured carriers and muons imply. A hydroxyl beside two trapped electrons, which was searched after that check, is stabler than the cell's lowest H⁺ at the edge in one of them in DD-PBE0 and HISS, and in none in r²SCAN or HSE06. With no bar set, H⁻'s filled level there (at the 50 or so sites where it stood out from the valence band) was on average 27% shallower in HSE06 than a measured state that grows with H but may be OH's, and 3 to 6% deeper in HISS and DD-PBE0. Five of hydrogen's harmonic wavenumbers in crystalline ZnO and In₂O₃ were 5.3% from measured ones in r²SCAN (root mean square, with the stretches' anharmonicity taken out), which just misses our bar of 5%. HSE06's gap of amorphous InGaZnO₄ is 21% under measured ones, and DD-PBE0's and HISS's are 8 to 9% over.", "cell": {"atoms": "In50 W10 O105", "side_Å": 13.16, "film's_density_g/cm³": 6.73}, "site": "cell 4, site 111, an O that was chosen at random, apart from its cell's others", "cell's_gap_eV": {"r²SCAN": 1.85, "HSE06": 2.85, "DD-PBE0": 3.64, "HISS": 3.75, "HSE06, relaxed": 2.94}, "calculated_static_permittivity_in_the_correction": 15.1, "charges": [{"charge": "+1", "starting_structures": "62, of which 9 went to another place or bonding", "hydrogen_is": "a hydroxyl", "hydrogen": [{"nearest_O_Å": 0.975, "next_O_Å": 2.03, "between_those_O_Å": 2.71, "nearest_O's_metals": "In at 2.13 Å (5 O), In at 2.23 Å (5 O), W at 2.33 Å (6 O)", "Bader_charge_e": 0.62}], "from_the_chosen_site_Å": 2.66, "film's_change": {"furthest_move": "O by 0.20 Å"}, "atoms_within_3.5_Å_xyz": "H 0.00 0.00 0.00; O 0.27 -0.87 0.35; O 0.69 0.82 -1.73; O -1.64 1.41 -0.45; In 2.32 -1.04 -0.21; O -1.17 -0.86 -2.22; In -0.30 -0.88 2.51; O 0.70 1.75 1.90; W -0.61 -2.50 -1.05; W -1.01 1.46 -2.23; O -2.08 -2.01 -0.06; O 1.16 -2.10 -1.97; In -0.85 2.83 1.04; O -2.31 -0.53 2.15; In -3.31 -0.11 0.35", "H's_wavenumbers_cm⁻¹": [3588, 851, 834], "formation_energy_eV": {"r²SCAN": -0.41, "HSE06": -0.3, "DD-PBE0": 0.04, "HISS": -0.01, "HSE06, relaxed": -0.26}, "of_which_the_images'_correction_in_r²SCAN_eV": 0.1, "a_lower_form_one_hop_away": {"hop": "the proton moves to another O", "barrier_in_r²SCAN_eV": 0.21, "formation_energy_eV": {"r²SCAN": -0.7, "HSE06": -0.63, "DD-PBE0": -0.28, "HISS": -0.38}}, "to_add_for_a_free_energy_eV": {"for its H, against 0.05 bar of H₂": {"100 °C": 0.44, "250 °C": 0.57}}}, {"charge": "0", "searched_without": "any start from the hydroxyl beside trapped electrons, which with one electron may be a form too, and the lowest", "starting_structures": "2, of which 2 gave electrons to the conduction band", "no_form": "r²SCAN found none here, and the hybrids weren't tried."}, {"charge": "−1", "searched_as": "H⁻ on metal", "starting_structures": "45, of which 16 went to another place or bonding and 12 gave electrons to the conduction band", "hydrogen_is": "H on metal", "hydrogen": [{"nearest_O_Å": 2.065, "its_metals": "W at 1.69 Å (6 O), In at 2.28 Å (6 O)", "Bader_charge_e": -0.3}], "from_the_chosen_site_Å": 2.97, "film's_change": {"furthest_move": "O by 0.60 Å", "move_over_0.5_Å": "2 O", "bonds_made": "2 In–O"}, "atoms_within_3.5_Å_xyz": "H 0.00 0.00 0.00; W 0.11 -0.39 -1.64; O -0.79 1.44 -1.25; O -0.89 -0.58 1.77; O 1.07 -1.76 -0.43; In 0.80 2.13 0.14; O 1.90 0.72 -1.17; O -1.34 -1.37 -1.60; O 1.47 0.96 1.94; In 2.68 -0.55 0.39; O -0.84 2.22 1.64; In 0.12 -2.68 1.15; W -0.20 0.60 2.97; In -2.69 1.94 0.77; O -0.06 0.49 -3.39; O 1.30 -1.44 -2.85", "H's_wavenumbers_cm⁻¹": [2005, 1243, 868], "highest_filled_Kohn–Sham_level_with_over_8%_on_H,_where_near_or_over_the_valence_edge_eV": {"r²SCAN": -1.26, "HSE06": -2.11, "DD-PBE0": -2.89, "HISS": -2.95, "HSE06, relaxed": -2.05}, "formation_energy_eV": {"r²SCAN": 1.65, "HSE06": 1.56, "DD-PBE0": 1.21, "HISS": 1.29, "HSE06, relaxed": 1.54}, "of_which_the_images'_correction_in_r²SCAN_eV": 0.08, "a_lower_form_one_hop_away": {"hop": "H moves among the metals", "barrier_in_r²SCAN_eV": 0.51, "formation_energy_eV": {"r²SCAN": 0.85, "HSE06": 0.73, "DD-PBE0": 0.37, "HISS": 0.38, "HSE06, relaxed": 0.66}}, "to_add_for_a_free_energy_eV": {"for its H, against 0.05 bar of H₂": {"100 °C": 0.37}}}, {"charge": "−1", "searched_as": "a hydroxyl beside two trapped electrons", "starting_structures": "89, of which 34 gave electrons to the conduction band, 26 went to another place or bonding and 7 trapped their charge elsewhere in the film", "hydrogen_is": "a hydroxyl", "hydrogen": [{"nearest_O_Å": 0.983, "next_O_Å": 1.83, "between_those_O_Å": 2.7, "nearest_O's_metals": "In at 2.19 Å (4 O), In at 2.21 Å (6 O), In at 2.32 Å (5 O)", "Bader_charge_e": 0.62}], "trapped_electrons": {"of_the_highest_filled_level": "In with 4 O has 28% (and gains 0.78 e), In with 4 O has 12% (and gains 0.30 e)", "closest_of_those_metals": "In–In at 2.78 Å, against 3.53 in the perfect film"}, "from_the_chosen_site_Å": 3.34, "film's_change": {"furthest_move": "In by 1.97 Å", "move_over_0.5_Å": "2 In and 1 O", "bonds_broken": "6 In–O", "bonds_made": "4 In–O"}, "atoms_within_3.5_Å_xyz": "H 0.00 0.00 0.00; O -0.92 -0.08 -0.35; O 1.16 1.06 0.94; O 1.26 0.45 -2.15; In -1.95 0.59 1.63; In -0.77 0.07 -2.54; In -1.66 -2.15 -0.37; In 1.77 1.99 -0.91; O -0.81 -0.57 2.85; O -1.86 2.34 0.59; O 2.62 -1.13 1.81; O -2.94 -1.25 1.21; In 0.76 -3.38 0.24; W 2.74 1.06 1.89", "H's_wavenumbers_cm⁻¹": [3397, 1026, 783], "trapped_electrons'_Kohn–Sham_level_eV": {"r²SCAN": -0.74, "HSE06": -1.29, "DD-PBE0": -2.03, "HISS": -1.77, "HSE06, relaxed": -1.44}, "formation_energy_eV": {"r²SCAN": 0.37, "HSE06": 0.15, "DD-PBE0": -0.2, "HISS": -0.11, "HSE06, relaxed": 0.12}, "of_which_the_images'_correction_in_r²SCAN_eV": 0.07, "to_add_for_a_free_energy_eV": {"for its H, against 0.05 bar of H₂": {"100 °C": 0.44}}, "relaxed_at_+1,_in_r²SCAN_at_the_lower_cutoff": {"over_the_form_given_at_+1_eV": 1.24, "film's_furthest_atom_from_its_first_place_Å": 2.13}}], "level_(+1/−1)_from_the_conduction_edge_eV": {"r²SCAN": 0.39, "HSE06": 0.23, "DD-PBE0": -0.12, "HISS": -0.05, "HSE06, relaxed": 0.19}, "that_level_with_each_form_at_−1_eV": {"searched as H⁻ on metal": {"r²SCAN": 1.03, "HSE06": 0.93, "DD-PBE0": 0.58, "HISS": 0.65, "HSE06, relaxed": 0.9}, "searched as a hydroxyl beside two trapped electrons": {"r²SCAN": 0.39, "HSE06": 0.23, "DD-PBE0": -0.12, "HISS": -0.05, "HSE06, relaxed": 0.19}}, "that_level_with_the_lower_forms_one_hop_away_eV": {"r²SCAN": 0.53, "HSE06": 0.39, "DD-PBE0": 0.04, "HISS": 0.14}, "stable_charge_at_the_conduction_edge,_before_any_hop": {"r²SCAN": "+1", "HSE06": "+1", "DD-PBE0": "−1", "HSE06, relaxed": "+1"}, "those_methods_agree_on_it": false, "notes": ["In DD-PBE0 and HISS, the other charge is the stable one after that hop."], "note_on_the_runs": "A run of rough relaxations has up to four, with the time of all and the steps of the longest.", "run_times": ["rough r²SCAN relaxations of a search, in our DFT code, 58 runs (165 to 166 atoms): 79 to 2,536 s each on 4 vCPUs (AMD EPYC, Intel Xeon).", "relaxations with a learned potential, and not DFT, 2 runs (166 atoms): 7 to 9 s each on one shared H100.", "r²SCAN relaxation and single point, in our DFT code, 4 runs (165 to 166 atoms): 262 to 498 s each on 8 vCPUs (AMD EPYC, Intel Xeon).", "single points in HSE06, DD-PBE0, HISS, with the search for lower states, in our DFT code, 4 runs (165 to 166 atoms): 44 to 49 s each on one H100.", "HSE06 relaxation and single point, in our DFT code, 4 runs (165 to 166 atoms): 25 to 32 s each on one H100.", "r²SCAN force constants by finite differences, in our DFT code, 3 runs (166 atoms): 203 to 480 s each on 8 vCPUs (AMD EPYC).", "the molecule H₂ in each method, in our DFT code (2 atoms): 44 s on one H200.", "single points in r²SCAN, HSE06, DD-PBE0, HISS, with the search for lower states, in our DFT code (165 atoms): 135 s on one H100.", "single points in HSE06, with the search for lower states, in our DFT code (165 atoms): 40 s on one H100."]}